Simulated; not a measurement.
{"formula": "Bi4O7", "space_group": "P-1", "property": "surface energy and band edges", "of": {"face": "(1 0 0)", "terminations": ["half a plane of Bi2O2, with 3 O at 1.10 Å beneath it as cut", "half a plane of Bi2O2, with BiO2 at 1.31 Å beneath it as cut"]}, "method": {"name": "r²SCAN on a slab, with HSE06 for the band edges that are marked so", "program": "dft", "known_error": "In our tests on ten faces, ionisation energies were on average 0.4 eV off in HSE06 and 0.8 in r²SCAN, and up to 1.1 and 1.7 too low (MgO), and seven faces' affinities 0.3 and 0.4 eV off on average, and up to 0.9 and 1.2; the surface energy is untested."}, "notes": ["The band edges are the crystal's own, and leave out the face's states in the gap, which either side may hold.", "The cut leaves half of one plane on each side, and a face that ends in a whole plane can have very different values.", "The cut breaks 11.5 Bi–O (2.11 to 2.69 Å) bonds per nm², besides 7.6 Bi–O (2.71 to 2.78 Å) contacts, for the two new faces together.", "The slab's two sides differ, so its energy and stress are their means, and any pair of numbers is in the order of the terminations.", "The slab is bare and stoichiometric. A learned potential (PET-OMat) chose its cut and starting positions, from which r²SCAN relaxed it, with its middle held. A reconstruction may have been missed.", "The values leave out spin–orbit coupling.", "The remaining notes are on the crystal's structure and ground state.", "The gap in r²SCAN is typically 20 to 30% too narrow, by our tests."], "caution": "Some of these results are doubtful; see the notes after them.", "values": {"mean_surface_energy_J_per_m2": 0.64, "ionisation_energy_eV": [6.25, 5.0], "electron_affinity_eV": [4.72, 3.47], "ionisation_energy_hse06_eV": [6.68, 5.42], "electron_affinity_hse06_eV": [4.49, 3.23], "empty_surface_states_below_conduction_bottom_eV": 0.44, "mean_tensile_surface_stress_averaged_over_directions_N_per_m": 0.9, "outer_atoms_move_out_from_slab_middle_A": [{"O": -0.12, "Bi": -0.39}, {"O": -0.17, "Bi": -0.22}]}, "structure": {"cell": {"a": 6.77, "b": 7.01, "c": 7.816, "alpha": 72.7, "beta": 88.79, "gamma": 76.6}, "sites": [["Bi", "1a", 0, 0, 0], ["Bi", "1b", 0, 0, 0.5], ["Bi", "2i", 0.2635, 0.4889, 0.3809], ["Bi", "2i", 0.2737, 0.5203, 0.8749], ["Bi", "2i", 0.4842, 0.0067, 0.7586], ["O", "2i", 0.1115, 0.9113, 0.7733], ["O", "2i", 0.102, 0.6819, 0.535], ["O", "2i", 0.1068, 0.6836, 0.1302], ["O", "2i", 0.2859, 0.0462, 0.4371], ["O", "2i", 0.2842, 0.0677, 0.0237], ["O", "2i", 0.4758, 0.376, 0.6905], ["O", "2i", 0.4739, 0.3386, 0.132]], "relaxed_in": "r²SCAN", "starting_structure": "a measured one from the Crystallography Open Database", "slab": {"atoms": 66, "thickness_A": 19.7, "surface_cell": {"a": 7.01, "b": 7.82, "gamma": 72.7}}}, "ground_state": {"method": "r²SCAN", "program": "dft", "energy_above_hull_meV_per_atom": 0, "magnetic_order": "none"}, "notes_on_the_results": {"notes": ["Relaxing forms new Bi–O bonds of 2.16 Å in place of severed ones.", "Another cut of this face, which the learned potential puts about as low or lower, wasn't calculated to the end or failed a check."]}, "run_times": {"this_property": ["The learned potential PET-OMat, first guess at the structure, which DFT may not use (22 atoms): 10 s on 4 vCPUs (AMD EPYC).", "The learned potential PET-OMat, screening and relaxations of candidate slabs, 4 runs: from 2.2 min (at most 128 atoms, 1 face) to 8.1 min (at most 128 atoms, 15 faces) on 16 vCPUs, summing to 19 min.", "r²SCAN relaxation in a fixed cell, 12 runs (cell with vacuum): from 2.3 min (66 atoms, 6 k-points, 7 steps) to 33 min (88 atoms, 6 k-points, 23 steps) on 16 vCPUs, summing to 2.1 h.", "r²SCAN single point, 26 runs: from 7 s (22 atoms, 45 k-points) to 22 min (66 atoms, 64 k-points, cell with vacuum) on 16 vCPUs, summing to 76 min.", "r²SCAN single point, 3 runs: from 12 s (22 atoms, 36 k-points) to 86 s (44 atoms, 4 k-points, cell with vacuum) on 4 vCPUs, summing to 2.1 min.", "r²SCAN single point (132 atoms, 32 k-points, cell with vacuum): 20 min on 32 vCPUs (AMD EPYC).", "r²SCAN single point with band energies, 5 runs (66 atoms, bands at 20 k-points, cell with vacuum): from 2.0 min (9 k-points) to 25 min (64 k-points) on 16 vCPUs, summing to 40 min.", "r²SCAN single point with band energies, 2 runs (22 atoms, bands at 1 k-point): 16 s (3×3×3 k-mesh) and 22 s (36 k-points) on 4 vCPUs (AMD EPYC).", "HSE06 single point with band energies (22 atoms, 36 k-points, bands at 5 k-points): 4.7 min on 16 vCPUs (Intel Xeon).", "HSE06 single point, 4 runs (44 atoms, cell with vacuum): from 8.4 min to 13 min (both of those: 4 k-points) on 16 vCPUs (AMD EPYC), summing to 46 min.", "Together these used 93 vCPU-hours.", "These runs were for 7 cuts of its faces together."]}}